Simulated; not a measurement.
{"formula": "Cs2(N3)Cl", "space_group": "P4/mbm", "property": "electric field gradients and quadrupole couplings", "method": {"name": "r²SCAN+rVV10", "program": "dft", "known_error": "In our tests on 74 crystals, 83 quadrupole couplings of various elements lay typically 10% from the measured ones, and within 25% four times in five, though small ones can be far off."}, "notes": ["The gradients are for atoms at rest. Vzz is the tensor's principal value of largest size. A coupling is the size of eQVzz/h, for the isotope's tabulated quadrupole moment Q (Stone, IAEA, INDC(NDS)-0833, 2021). A site's number counts its element's sites in the structure's order.", "The remaining notes are on the crystal's structure and ground state.", "r²SCAN makes azides too stable beside N₂. So an azide can seem stable though the real one would release energy by giving off N₂.", "The gap in r²SCAN+rVV10 is typically 20 to 30% too narrow, by our tests."], "values": {"sites": {"Cs": {"Vzz_1e21_V_per_m2": -1.58, "asymmetry": 0.0, "isotope": "133Cs", "quadrupole_coupling_size_MHz": 0.131, "highest_NQR_line_MHz": 0.028}, "N1": {"Vzz_1e21_V_per_m2": -1.39, "asymmetry": 0.32, "isotope": "14N", "quadrupole_coupling_size_MHz": 0.686, "highest_NQR_line_MHz": 0.569}, "N2": {"Vzz_1e21_V_per_m2": 4.12, "asymmetry": 0.09, "isotope": "14N", "quadrupole_coupling_size_MHz": 2.04, "highest_NQR_line_MHz": 1.57}, "Cl": {"Vzz_1e21_V_per_m2": 0.187, "asymmetry": 0.01, "Vzz_axis": "along c", "isotope": "35Cl", "quadrupole_coupling_size_MHz": 0.37, "highest_NQR_line_MHz": 0.185}}}, "structure": {"cell": {"a": 6.12, "c": 8.074}, "sites": [["Cs", "4e", 0, 0, 0.2379], ["N", "2c", 0, 0.5, 0.5], ["N", "4h", 0.136, 0.636, 0.5], ["Cl", "2d", 0, 0.5, 0]], "relaxed_in": "r²SCAN+rVV10", "starting_structure": "a calculated one, made by putting other elements into a structure from the Materials Project or the Crystallography Open Database and relaxing it with the learned potential PET-OMat"}, "ground_state": {"method": "r²SCAN+rVV10", "program": "dft", "energy_above_hull_meV_per_atom": 1, "magnetic_order": "none"}, "notes_on_the_results": {"notes": ["By Löwdin's projections, Cl's p orbital along the axis of Vzz holds 1.84 electrons, and the two across it 1.83 each on average. These counts move charge from anions to cations, so they compare only between sites with like neighbours, and to about 0.03 electron. In our tests an imbalance of under 0.2 electron followed the gradient poorly."]}, "run_times": {"this_property": ["r²SCAN+rVV10 single point with electric field gradients (12 atoms, 150 k-points): 22 s on 4 vCPUs (Intel Xeon).", "r²SCAN+rVV10 single point (12 atoms, 150 k-points): 25 s on 4 vCPUs (Intel Xeon).", "Together these used 3.1 vCPU-minutes."]}}